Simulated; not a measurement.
{"formula": "NaCo2F6", "space_group": "C2/m", "property": "relaxed structure and formation energy", "method": {"name": "r²SCAN+U (U = 2.3 eV on Co)", "program": "dft", "known_error": "On oxides and halides with a U in our tests, it missed measured formation enthalpies by 0.03 eV per atom and volumes by 1% on average. Its competing phases and elements may have used any of our builds. Put on one zero, their energies agreed within 0.13 meV per atom in nine of ten, but about one magnetic run in fifty ended in another state."}, "notes": ["A learned potential took the relaxation's first steps, and DFT finished it. No distortion of lower symmetry was looked for, except any that an order of spins or orbitals brings, so the crystal may be unstable against one.", "The hull is built from a list of measured and predicted phases of these elements, in the same method. Most of those were relaxed by a learned potential and then loosely by DFT, which in a few left the potential's cell as it was.", "The energies of the metals with a U, and of O₂, F₂ and Cl₂, each have a shift that is fitted to measured formation enthalpies.", "In our tests on fluorides of Cr and Co, the method favoured the metal's higher valence by about 0.2 eV per metal atom, which bears on the energy above the hull.", "A label such as F1 counts that element's sites, in the structure's order.", "The formation energy is relative to bcc Na, Co's fitted energy and F₂'s fitted energy.", "In our tests on five chlorides and bromides, the gap in r²SCAN with a U was up to 1.5 eV too narrow. We have tested no fluoride, whose gap may be several eV too narrow.", "r²SCAN+U can choose the wrong magnetic order, or give one to a crystal that really has none.", "With a U, an order of the d orbitals can distort a crystal far more than it really does."], "caution": "Some of these results are doubtful; see the notes after them.", "values": {"formation_energy_eV_per_atom": -2.4, "energy_above_hull_meV_per_atom": 45, "band_gap_eV": 0.19, "gap_is_direct": false, "least_direct_gap_eV": 0.26, "density_g_per_cm3": 3.72, "volume_Å3_per_atom": 12.64, "magnetic_order": "ferromagnetic", "kind_of_order_is_decided_in_this_method": false, "net_moment_μB_per_formula_unit": 7.0, "dimensions_of_bonding": 3, "is_polar": false, "nearest_neighbours_Å": {"Co–F": 1.96, "Na–F": 2.32}, "neighbours": {"Na": "6 F (4 at 2.32 and 2 at 2.35 Å) [NaF₆ octahedron]", "Co": "6 F (2 at 1.96, 2 at 1.97 and 2 at 2.00 Å) [CoF₆ octahedron, angles 78 to 95°]", "F1": "2 Co at 1.97 Å (102° apart) and 1 Na at 2.35 Å", "F2": "2 Co at 1.96 and 2.00 Å (99° apart) and 1 Na at 2.32 Å"}, "shortest_distances_of_other_pairs_Å": {"Co–Co": 3.01, "Na–Co": 3.85}, "lowest_mixture_of_other_formulas": [{"formula": "NaCoF4", "space_group": "P2_1/c", "share_of_atoms": 0.667, "formation_energy_eV_per_atom": -2.486, "structure_is_by_analogy": true}, {"formula": "CoF2", "space_group": "P4_2/mnm", "share_of_atoms": 0.333, "formation_energy_eV_per_atom": -2.363, "structure_is_from": "the Materials Project"}], "energy_above_that_mixture_meV_per_atom": 45}, "structure": {"cell": {"a": 5.238, "b": 9.087, "c": 4.782, "beta": 90.18}, "sites": [["Na", "2a", 0, 0, 0], ["Co", "4h", 0, 0.3314, 0.5], ["F", "4i", 0.3651, 0, 0.2879], ["F", "8j", 0.1794, 0.1823, 0.723]], "relaxed_in": "r²SCAN+U (U = 2.3 eV on Co)", "before_relaxation": {"source": "a calculated one from the Alexandria database", "space_group": "P-31m", "cell": {"a": 5.274, "c": 4.951}, "sites": [["Na", "1a", 0, 0, 0], ["Co", "2d", "1/3", "2/3", 0.5], ["F", "6k", 0.3623, 0, 0.2854]]}}, "notes_on_the_results": {"notes": ["Another state ties with parallel spins, which are shown by convention.", "The crystal's structure is within 0.1 Å of space group P-31m.", "The crystal's relaxation began in space group P-31m with 9 atoms in the primitive cell, and didn't keep that symmetry.", "Through its 6 F, Na shares corners with 12 Co. Through its 6 F, Co shares edges with 3 Co, and corners with 6 Na.", "Another structure of this formula, one built by analogy with a form of CaCo₂F₆, in space group P312, lies 16 meV per atom below the crystal. That structure has a formation energy of −2.416 eV per atom and 12.7 Å³ per atom, and is listed with 9 atoms in its primitive cell. On its own mesh of k-points, that structure's gap is 0.9 eV in r²SCAN+U (a full calculation may find another magnetic order, and a gap that differs by about 1 eV).", "The magnetic order is undecided, since the lowest states are too close to rank with confidence.", "Occupations of the d shells' natural orbitals, out of 1 for each spin, with U = 2.3 eV on Co: Co, majority 1.00 × 5 and minority 1.00, 0.60, 0.16, 0.12, 0.05.", "The electrons with a U may settle in several states, and this is the lowest that a search found in this cell. The orbitals with a U have less symmetry than the starting structure, and the atoms were free to follow.", "The band gap is indirect, from the zone-boundary point k = (0, 1, 0.5) to a point near k = (0.54, 0.04, −0.42). Both edges of the gap belong to the minority spin. The least direct gap within one spin lies at the zone-boundary point k = (0, 1, 0.5). Here k is in the reciprocal axes of the conventional cell."]}, "run_times": {"relaxation_and_ground_state": ["The learned potential PET-OMat, first guess at the structure, which DFT may not use (9 atoms): 11 s on 4 vCPUs (AMD EPYC).", "r²SCAN+U single point, 4 runs (spin-polarised): from 28 s (9 atoms, 96 k-points) to 44 s (18 atoms, 48 k-points, light settings) on 4 vCPUs (Intel Xeon), summing to 2.6 min.", "r²SCAN+U single point, 3 runs (spin-polarised, light settings): from 16 s (18 atoms, 80 k-points) to 47 s (36 atoms, 40 k-points) on 16 vCPUs (Intel Xeon), summing to 92 s.", "r²SCAN+U search for the lowest filling of the orbitals, 3 runs (9 atoms, 3×3×3 k-mesh, spin-polarised, light settings): 12 s to 4.5 min each on 4 vCPUs (Intel Xeon), summing to 8.3 min.", "r²SCAN+U single point, 21 runs: from 9 s (9 atoms, 96 k-points, light settings) to 69 s (9 atoms, 96 k-points, spin-polarised) on 4 vCPUs (Intel Xeon), summing to 8.6 min.", "r²SCAN+U single point, 5 runs (spin-polarised): from 11 s (18 atoms, 64 k-points, light settings) to 23 s (36 atoms, 40 k-points, light settings) on 16 vCPUs (Intel Xeon), summing to 87 s.", "r²SCAN+U relaxation, 5 runs (spin-polarised): from 15 s (9 atoms, 320 k-points, 2 steps) to 33 s (9 atoms, 180 k-points, 9 steps) on 16 vCPUs (Intel Xeon), summing to 1.9 min.", "r²SCAN+U single point with band energies, 2 runs (9 atoms, 320 k-points, spin-polarised): 11 s (bands at 48 k-points) and 18 s (bands at 301 k-points) on 16 vCPUs (Intel Xeon).", "Together these used 2.7 vCPU-hours."]}}